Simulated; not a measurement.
{"formula": "K4AgBr5", "space_group": "I4", "property": "Bader charges", "method": {"name": "r²SCAN+rVV10, with Bader's analysis of the density", "program": "our DFT code", "known_error": "In our tests on over 100 crystals, our DFT code's and VASP's mean charges of an element differed by 0.01 e in the median, and by about 0.3 e at most, in perchlorates, where our DFT code's match a calculation with all the electrons."}, "notes": ["A Bader charge is not an oxidation state: in a salt it's usually smaller, and in an alloy it also counts how the atoms share the space.", "Our own script averages the atoms' charges, and gives any maximum of the density on a bond between two like atoms of a non-metal or metalloid to those atoms.", "The remaining notes are on the crystal's structure and ground state.", "r²SCAN+rVV10 puts Cu's and Ag's filled d levels too high, so such a compound's gap is typically 1 to 2 eV too narrow, and can close."], "structure": {"cell": {"a": 10.019, "c": 6.46}, "sites": [["K", "8c", 0.0933, 0.2992, 0], ["Ag", "2a", 0, 0, 0.454], ["Br", "2a", 0, 0, 0.0157], ["Br", "8c", 0.0916, 0.2767, 0.5008]], "relaxed_in": "r²SCAN+rVV10", "starting_structure": "a calculated one from the Alexandria database"}, "values": {"mean_charges_e": {"K": 0.83, "Ag": 0.53, "Br": -0.77}, "mean_basin_volumes_Å3": {"K": 21.5, "Ag": 22.9, "Br": 43.0}}, "ground_state": {"method": "r²SCAN+rVV10", "program": "our DFT code", "energy_above_hull_meV_per_atom": 30, "magnetic_order": "none"}, "run_times": {"this_property": ["Our DFT code, r²SCAN+rVV10 single point with Bader charges (10 atoms, 160 k-points): 55 s on 4 vCPUs (Intel Xeon)."]}}